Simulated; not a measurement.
{"formula": "Cs3Y(PO4)2", "space_group": "P2_1", "property": "point defect", "of": {"defect": "interstitial H"}, "method": {"name": "HSE06 supercell at one k-point, with the atoms held where r²SCAN left them after a search in PBEsol, and corrected for its size", "program": "VASP 6.6.1, with our DFT code for the band gap and the permittivities, and pydefect 0.10.1 for the correction", "known_error": "Hydrogen's levels were 0.09 eV from measured ones on average in eight semiconductors, though in wide gaps it came out deep where a shallow state is also seen."}, "notes": ["Charges from +1 to −1 were calculated, in a supercell of 56 atoms whose images lie 10.3 Å apart. There, at one mean-value k-point, away from Γ, VASP relaxed eleven defect structures with PBEsol, and then, with r²SCAN, the best at each charge that the defect held. A relaxation stops, often at its first step in the second functional, once it is predicted to gain under 4 meV more in the first or 8 meV in the second, and that gain is counted. One that runs out of steps may have up to 50 meV left. The size correction (after Kumagai and Oba) uses a static permittivity of 7.4 to 8.8 by axis.", "Only its likeliest places were calculated, so a lower one may have been missed. Only the nearest neighbours are listed, so longer bonds may be left out.", "The remaining notes are on the crystal's structure and ground state.", "The gap in r²SCAN is typically 20 to 30% too narrow, by our tests."], "caution": "Some of these results are doubtful; see the notes after them.", "structure": {"cell": {"a": 10.253, "b": 10.378, "c": 10.591, "beta": 107.64}, "sites": [["Cs", "2a", 0.0099, 0, 0.2952], ["Cs", "2a", 0.0315, 0.35, 0.1659], ["Cs", "2a", 0.2728, 0.0624, 0.0662], ["Cs", "2a", 0.2811, 0.4776, 0.5184], ["Cs", "2a", 0.332, 0.5965, 0.9572], ["Cs", "2a", 0.4768, 0.8974, 0.7207], ["Y", "2a", 0.1587, 0.1453, 0.6628], ["Y", "2a", 0.3428, 0.79, 0.3361], ["P", "2a", 0.0978, 0.6704, 0.1491], ["P", "2a", 0.1334, 0.7984, 0.5762], ["P", "2a", 0.3627, 0.1351, 0.4261], ["P", "2a", 0.3991, 0.2735, 0.8464], ["O", "2a", 0.0119, 0.2486, 0.4992], ["O", "2a", 0.0228, 0.1529, 0.7928], ["O", "2a", 0.0565, 0.616, 0.0089], ["O", "2a", 0.1149, 0.9369, 0.6248], ["O", "2a", 0.1422, 0.8146, 0.1547], ["O", "2a", 0.201, 0.7119, 0.6939], ["O", "2a", 0.2185, 0.8039, 0.4783], ["O", "2a", 0.2282, 0.6024, 0.2411], ["O", "2a", 0.2672, 0.3391, 0.7559], ["O", "2a", 0.2795, 0.1238, 0.5238], ["O", "2a", 0.2908, 0.2207, 0.3088], ["O", "2a", 0.3634, 0.1266, 0.8314], ["O", "2a", 0.3854, 0.9982, 0.3764], ["O", "2a", 0.434, 0.3152, 0.9904], ["O", "2a", 0.4785, 0.8002, 0.2072], ["O", "2a", 0.4942, 0.6908, 0.4988]], "relaxed_in": "r²SCAN", "starting_structure": "a measured one from the Crystallography Open Database"}, "values": {"host_band_gap_eV": 6.26, "stable_charges": [1, -1], "transition_levels": [{"charges": "+1/-1", "above_valence_band_eV": 4.3, "below_conduction_band_eV": 1.96}]}, "ground_state": {"method": "r²SCAN", "program": "our DFT code", "energy_above_hull_meV_per_atom": 0, "magnetic_order": "none"}, "notes_on_the_results": {"notes": ["VASP then ran HSE06 on three of the defect's structures and on the perfect cell, with the atoms held. Those are the states that were stable in r²SCAN or might become so, and the hybrid hasn't tested any other charge. The valence-band top is the perfect cell's highest level, moved by r²SCAN's step from its k-point to the true top, and the gap of 6.3 eV is HSE06's by our DFT code.", "As the Fermi level rises through the gap, the defect's charge goes from +1 to −1. (+1/−1) lies 4.30 eV above the valence-band top and 1.96 eV below the conduction-band bottom. It takes more than one electron at once (negative U), and there the charge 0 lies 0.97 eV higher.", "Counting from the valence-band top, the study from r²SCAN's energies, in the same gap, has (+1/−1) at 4.23 eV.", "At a charge of +1, it has 1 O at 1.09 Å. At a charge of −1, it has 4 Cs at 2.73 to 2.81 Å, 4 O at 2.94 to 3.19 Å and 1 P at 3.20 Å.", "HSE06 often makes so wide a gap too narrow, by a few tenths of an eV or, in the widest, by over 2 eV, so levels may lie further from one edge or both than is given, and one just inside the true gap may be missed."]}, "run_times": {"this_property": ["Our DFT code, r²SCAN single point (56 atoms, 12 k-points): 16 s on 16 vCPUs (AMD EPYC).", "Our DFT code, HSE06 single point with band energies (56 atoms, 6 k-points, bands at 1 k-point): 6.7 min on 32 vCPUs (Intel Xeon).", "Our DFT code, r²SCAN single point with band energies (56 atoms, 3×3×3 k-mesh, bands at 4 k-points): 20 s on 16 vCPUs (AMD EPYC).", "Our DFT code, r²SCAN DFPT Γ-point phonons, permittivity and Born charges with their ground state (56 atoms, 12 k-points, further k-points of its own for the field's response): 5.5 min on 16 vCPUs (AMD EPYC).", "pydefect, finite-size charge corrections, 13 runs: 2 to 4 s each on 4 vCPUs, summing to 33 s.", "Its runs, timed or not, include those on the perfect crystal, and the semilocal search for the defect's structures."]}}